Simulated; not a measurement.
{"formula": "Nb3WMo", "space_group": "C2/m", "property": "plasma frequency and Fermi velocity", "method": {"name": "r²SCAN", "program": "The DFT code and BoltzTraP2 26.3.1", "known_error": "In our tests on 28 metals, its plasma frequencies missed the measured ones by 13% in the median and were mostly too high, most of all in the magnets Fe and FeSn, at 1.7 and 2.6 times the measured."}, "notes": ["The sums over the Fermi surface are at 300 K, without spin–orbit coupling. The plasma frequency is Drude's, unscreened. All electrons are taken to have one mean free path λ, which isn't calculated. Correlations that make electrons heavier are left out."], "caution": "Some of these results are doubtful; see the notes after them.", "structure": {"cell": {"a": 13.386, "b": 4.554, "c": 5.629, "beta": 98.05}, "sites": [["Nb", "4i", 0.0045, 0, 0.2523], ["Nb", "4i", 0.2019, 0, 0.6501], ["Nb", "4i", 0.3954, 0, 0.048], ["W", "4i", 0.4029, 0, 0.5484], ["Mo", "4i", 0.1994, 0, 0.152]], "relaxed_in": "r²SCAN", "starting_structure": "a calculated one from the Open Quantum Materials Database"}, "values": {"plasma_frequency_eV": 6.38, "rms_fermi_velocity_1e5_m_per_s": 6.23, "resistivity_times_mean_free_path_1e-16_ohm_m2": 8.14, "lowest_plasma_frequency_eV": 6.1, "highest_plasma_frequency_eV": 6.85, "resistivity_times_mean_free_path_along_best_axis_1e-16_ohm_m2": 7.24, "resistivity_times_mean_free_path_along_worst_axis_1e-16_ohm_m2": 8.9}, "ground_state": {"method": "r²SCAN", "program": "dft", "energy_above_hull_meV_per_atom": 3, "magnetic_order": "none"}, "notes_on_the_results": {"notes": ["The plasma frequency is 6.85 eV at 21° from c, 6.17 along b and 6.10 at 5° from [101], with a root mean square of 6.38. On their own k-mesh, these sums have 0.68 states per eV and atom at the Fermi level.", "The resistivity times λ is 7.24 × 10⁻¹⁶ Ω m² at 23° from c, 8.46 along b and 8.90 at 7° from [101], with a harmonic mean of 8.14.", "A check of the slopes at some points suggests that the interpolation makes the plasma frequency about 3% too low."]}, "run_times": {"this_property": ["r²SCAN single point with band energies, 28 runs (10 atoms, 270 k-points): from 9 s (bands at 320 k-points) to 39 s (bands at 1,286 k-points) on 16 vCPUs (AMD EPYC), summing to 13 min.", "BoltzTraP2, band interpolation and Boltzmann transport, 4 runs (10 atoms, 12 bands): from 8 s (119 irreducible k-points) to 50 s (2,482 irreducible k-points) on 4 vCPUs (AMD EPYC), summing to 83 s.", "BoltzTraP2, band interpolation and Boltzmann transport, 2 runs (10 atoms, 12 bands): 2.7 min (7,547 irreducible k-points) and 16 min (15,425 irreducible k-points) on 32 vCPUs (Intel Xeon).", "Together these used 14 vCPU-hours."]}}